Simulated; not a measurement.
{"formula": "C12H28N6NiS2", "space_group": "P-1", "property": "band gap", "method": {"name": "HSE06, without phonons or spin–orbit coupling", "program": "dft", "known_error": "In our tests on 44 magnetic insulators of 3d metals, HSE06 missed the measured gap, mostly an edge of absorption, by 0.7 eV on average, and was usually too wide."}, "notes": ["The least direct gap is taken within one spin.", "HSE06's band edges were sought on its k-mesh, at points where the ground state's bands lie at or near their edges, and where its own levels pointed to a narrower gap. So a place that symmetry doesn't fix is usually taken from those bands, and is only rough.", "HSE06 can open a false gap in a magnetic chalcogenide, pnictide or intermetallic compound of V, Cr, Fe, Co or Ni that is really a metal, or make a real gap far too wide: in one of our tests three times the measured one.", "Excitations within a partly filled d shell can absorb light far below this gap.", "Coordinates of k are in the reciprocal axes of the conventional cell.", "The remaining notes are on the crystal's structure and ground state.", "r²SCAN+rVV10 can choose the wrong magnetic order, or give one to a crystal that really has none."], "caution": "The crystal's structure or ground state is in some doubt; see the notes after the results.", "values": {"band_gap_eV": 4.58, "gap_type": "between opposite spins", "valence_top_at": "near k = (−0.37, 0.64, 0.01)", "conduction_bottom_at": "Γ", "least_direct_gap_eV": 4.86, "least_direct_gap_at": "near k = (−0.19, 0.19, 0.11)"}, "structure": {"cell": {"a": 6.819, "b": 7.492, "c": 9.441, "alpha": 105.22, "beta": 105.84, "gamma": 105.49}, "sites": [["N", "2i", 0.0377, 0.7273, 0.973], ["N", "2i", 0.1807, 0.1117, 0.2762], ["N", "2i", 0.2752, 0.1113, 0.9614], ["H", "2i", -0.0106, 0.8569, 0.3012], ["H", "2i", 0.0717, 0.8477, 0.6513], ["H", "2i", 0.0458, 0.5196, 0.4063], ["H", "2i", 0.1315, 0.502, 0.8527], ["H", "2i", 0.1063, 0.3683, 0.0346], ["H", "2i", 0.1544, 0.744, 0.0747], ["H", "2i", 0.1941, 0.2984, 0.4907], ["H", "2i", 0.2516, 0.7399, 0.8519], ["H", "2i", 0.2346, 1.0095, 0.4674], ["H", "2i", 0.2505, 0.8587, 0.2962], ["H", "2i", 0.2371, 0.5073, 0.3177], ["H", "2i", 0.4403, 0.3382, 0.2713], ["H", "2i", 0.4797, 0.1121, 0.2569], ["H", "2i", 0.5046, 0.2728, 0.4431], ["Ni", "1a", 0, 0, 0], ["C", "2i", 0.0985, 0.6342, 0.842], ["C", "2i", 0.079, 0.4201, 0.3159], ["C", "2i", 0.0925, 0.2446, 0.3642], ["C", "2i", 0.1612, 0.9484, 0.3377], ["C", "2i", 0.3695, 0.1985, 0.8983], ["C", "2i", 0.4151, 0.2161, 0.3147], ["S", "2i", 0.509, 0.6846, 0.1948]], "relaxed_in": "r²SCAN+rVV10", "starting_structure": "a measured one from the Crystallography Open Database"}, "ground_state": {"method": "r²SCAN+rVV10", "program": "dft", "energy_above_hull_meV_per_atom": 129, "band_gap_eV": 2.46, "magnetic_order": "ferromagnetic", "kind_of_order_is_decided_in_this_method": false}, "notes_on_the_results": {"notes": ["The valence top is in the majority spin, and the conduction bottom in the other.", "The remaining notes are on the crystal's structure and ground state.", "The crystal's relaxation moved far from the starting structure.", "Its volume ends 11% smaller and its cell's b ends 9% shorter than in the measured structure from which it began. The calculation leaves out thermal and zero-point expansion.", "The magnetic order is undecided, since the lowest states are too close to rank with confidence.", "The gap depends on the order: in r²SCAN+rVV10 and on the same k-points, another state, with opposed spins and no net moment, has a gap that is 0.08 eV wider."]}, "run_times": {"this_property": ["HSE06 single point with band energies (49 atoms, 18 k-points, bands at 10 k-points, spin-polarised): 43 s on 16 vCPUs (AMD EPYC)."]}}